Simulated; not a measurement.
{"formula": "Sr3Y2BiCu3FeO12", "space_group": "Amm2", "property": "magnetic ordering temperature, exchange couplings and magnons", "method": {"name": "r²SCAN linear response, with a classical Monte Carlo", "program": "The DFT code and UppASD 6.0.2"}, "notes": ["These values belong to the calculated collinear order, which may well not be the real one, and another order would have others.", "The spins are turned slightly, with all the electrons free to relax, and the energy is mapped on E = −Σ J e·e over pairs of unit vectors, so a positive J favours parallel spins.", "The response leaves out the U with which the crystal was relaxed.", "The Curie–Weiss temperature is much rougher than an ordering temperature, and can have the wrong sign where couplings compete.", "A coupling's neighbours are the number of such pairs that an atom of its first site has, on average.", "An element's sites are numbered as they come in the structure.", "The values leave out spin–orbit coupling.", "The remaining notes are on the crystal's structure and ground state.", "In our tests on ten oxides and oxychlorides of divalent Cu, the gap in r²SCAN with a U missed measured ones by 0.4 eV on average, and was from 1.0 too narrow to 0.4 too wide.", "r²SCAN+U can choose the wrong magnetic order, or give one to a crystal that really has none.", "Where Cu is beyond divalent, the gap and the moments can be false: r²SCAN with a U gave both to LaCuO₃, whose films are paramagnetic metals (Wang et al., arXiv:2504.07369, 2025)."], "caution": "Some of these results are doubtful; see the notes after them.", "values": {"curie_temperature_K": 241, "mean_field_temperature_K": 558, "curie_weiss_temperature_K": 11, "model_keeps_the_order": true, "magnon_bandwidth_meV": 390, "mean_spins_with_what_they_induce_μB": {"Cu1": 0.67, "Cu2": 0.66, "Cu3": 0.69, "Fe": 4.65}, "chief_couplings": [{"pair": "Cu2–Cu3", "distance_Å": 3.34, "neighbours": 1, "spins": "opposed", "J_meV": -2.0}, {"pair": "Cu1–Fe", "distance_Å": 3.62, "neighbours": 1, "spins": "opposed", "J_meV": 2.4}, {"pair": "Cu1–Cu3", "distance_Å": 3.81, "neighbours": 4, "spins": "opposed", "J_meV": -18.2}, {"pair": "Cu2–Fe", "distance_Å": 3.82, "neighbours": 4, "spins": "opposed", "J_meV": -31.1}, {"pair": "Cu1–Cu1", "distance_Å": 5.38, "neighbours": 2, "spins": "parallel", "J_meV": 3.9}, {"pair": "Cu1–Cu1", "distance_Å": 5.38, "neighbours": 2, "spins": "parallel", "J_meV": 2.7}, {"pair": "Cu1–Cu1", "distance_Å": 7.61, "neighbours": 4, "spins": "parallel", "J_meV": -4.4}, {"pair": "Cu3–Cu3", "distance_Å": 5.38, "neighbours": 2, "spins": "parallel", "J_meV": 4.2}, {"pair": "Cu3–Cu3", "distance_Å": 5.38, "neighbours": 2, "spins": "parallel", "J_meV": 2.8}, {"pair": "Cu3–Cu3", "distance_Å": 7.61, "neighbours": 4, "spins": "parallel", "J_meV": -5.4}, {"pair": "Fe–Fe", "distance_Å": 5.38, "neighbours": 4, "spins": "parallel", "J_meV": 9.4}, {"pair": "Cu3–Fe", "distance_Å": 6.83, "neighbours": 2, "spins": "parallel", "J_meV": 0.07}]}, "structure": {"cell": {"a": 5.383, "b": 5.383, "c": 19.799}, "sites": [["Sr", "2a", 0, 0, 0], ["Sr", "2a", 0, 0, 0.3562], ["Sr", "2b", 0.5, 0, 0.5007], ["Y", "2a", 0, 0, 0.1804], ["Y", "2b", 0.5, 0, 0.6834], ["Bi", "2b", 0.5, 0, 0.8688], ["Cu", "2a", 0, 0, 0.7655], ["Cu", "2b", 0.5, 0, 0.0968], ["Cu", "2b", 0.5, 0, 0.2653], ["Fe", "2a", 0, 0, 0.5824], ["O", "2a", 0, 0, 0.487], ["O", "2a", 0, 0, 0.8782], ["O", "2b", 0.5, 0, 0.3783], ["O", "2b", 0.5, 0, 0.9744], ["O", "8f", 0.2478, 0.2479, 0.2494], ["O", "8f", 0.2484, 0.248, 0.6045]], "relaxed_in": "r²SCAN+U (U = 3 eV on Cu and 2.5 eV on Fe)", "starting_structure": "a calculated one from the Materials Project"}, "ground_state": {"method": "r²SCAN+U", "program": "dft", "energy_above_hull_meV_per_atom": 44, "magnetic_order": "ferrimagnetic", "kind_of_order_is_decided_in_this_method": false}, "notes_on_the_results": {"notes": ["In this calculation it is an insulator. The moment on O1 (0.26 μB) counts as induced, and not as a spin. Induced moments are by Hirshfeld's partitioning.", "All of one atom's couplings add up to: Cu1 +78.5, Cu2 +124, Cu3 +79.9, Fe +166 meV. In such a sum each counts as positive where it favours this order. The model fades them out between 7 and 14 Å, and each sum is of the faded ones, though the chief couplings are given whole. In the model, parallel spins lie 103 meV per spin above this order, with the structure held.", "In the model this order is stable against every small turn, so no spiral, canting or other order lies lower.", "In one direction its order has next to no stiffness, since its layers or chains are hardly coupled or since couplings cancel, and a lone layer or chain of such spins never quite orders. So the Monte Carlo's figure is only an estimate: the temperature at which the order spreads across the finite sample that was simulated, or across one of its layers. Whether and where the real crystal orders would depend on its anisotropy and on quantum fluctuations, which are left out. In a ferrimagnet the Curie–Weiss temperature describes only the susceptibility far above the transition, and says little about the transition itself.", "The magnons are from linear spin-wave theory without anisotropy, and some spins twist almost freely, at least in one direction, so no stiffness is given for the long waves.", "The response is on a k-mesh of 100 points, with a smearing of 0.05 eV.", "With the same couplings, quantum spins that all had one S would have mean-field and Curie–Weiss temperatures (S + 1)/S times as large as these classical ones. But the model's moments differ in size, and if the real spins do too, no such factor holds.", "For Cr, Mn, Fe and Ni, r²SCAN's couplings are usually too strong (judging by Alaei et al., arXiv:2504.15764). Classical spins order too low, which partly hides that in the temperature.", "On Cu, r²SCAN's magnons are probably too high, as Sr₂CuO₂Cl₂'s are by nearly half.", "The remaining notes are on the crystal's structure and ground state.", "The magnetic order is undecided, since the lowest states are too close to rank with confidence."]}, "run_times": {"this_property": ["r²SCAN single point (22 atoms, 75 k-points, spin-polarised, light settings): 23 s on 16 vCPUs (AMD EPYC).", "r²SCAN single point with exchange couplings (22 atoms, 100 k-points, spin-polarised): 9.6 min on 16 vCPUs (Intel Xeon).", "UppASD, classical Heisenberg Monte Carlo temperature scan with the model's ground state and spin waves (4 spins and 326 couplings per cell, supercells of some thousands of spins): 3.3 min on 2 vCPUs (AMD EPYC).", "Together these used 2.8 vCPU-hours."]}}